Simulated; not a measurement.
{"formula": "Ag8TiS6", "space_group": "Pmn2_1", "property": "effective masses", "method": {"name": "r²SCAN without spin–orbit coupling or phonons, as the bare bands' conductivity masses, averaged over each edge's carriers at 300 K", "program": "The DFT code and BoltzTraP2 26.3.1", "known_error": "In our tests against HSE06 with spin–orbit coupling, r²SCAN's mean masses were 8% off for the electrons of 12 semiconductors and 13% off for the holes of nine, which were mostly too light."}, "notes": ["A carrier's mass is the harmonic mean over directions.", "The distance to the next band is the least at one k-point, among the states within 0.1 eV of the edge.", "The remaining notes are on the crystal's structure and ground state.", "r²SCAN puts Cu's and Ag's filled d levels too high, so such a compound's gap is typically 0.6 to 1.1 eV too narrow, and can close."], "structure": {"cell": {"a": 7.684, "b": 7.487, "c": 10.59}, "sites": [["Ag", "2a", 0, 0.1223, 0], ["Ag", "2a", 0, 0.1959, 0.4395], ["Ag", "4b", 0.1992, 0.0252, 0.2349], ["Ag", "4b", 0.2051, 0.609, 0.8327], ["Ag", "4b", 0.2215, 0.6528, 0.1163], ["Ti", "2a", 0, 0.7597, 0.4851], ["S", "2a", 0, 0.3025, 0.216], ["S", "2a", 0, 0.5227, 0.6218], ["S", "2a", 0, 0.7816, 0.9773], ["S", "2a", 0, 0.9973, 0.6211], ["S", "4b", 0.2461, 0.7438, 0.366]], "relaxed_in": "r²SCAN", "starting_structure": "a calculated one from the Alexandria database"}, "values": {"electron_mass_mₑ": 0.36, "electron_masses_by_direction_mₑ": {"along a": 0.35, "along b": 0.36, "along c": 0.38}, "electron_density_of_states_mass_mₑ": 0.35, "effective_density_of_conduction_states_at_300_K_per_cm3": 5.1e+18, "conduction_bottom_at": "Γ", "distance_to_the_next_conduction_band_eV": 0.41, "hole_mass_mₑ": 2.3, "hole_masses_by_direction_mₑ": {"along b": 1.8, "along c": 2.4, "along a": 3.3}, "hole_density_of_states_mass_mₑ": 6.3, "effective_density_of_valence_states_at_300_K_per_cm3": 3.9e+20, "valence_top_at": "Γ", "distance_to_the_next_valence_band_eV": 0.0}, "ground_state": {"method": "r²SCAN", "program": "dft", "energy_above_hull_meV_per_atom": 0, "magnetic_order": "none"}, "run_times": {"this_property": ["r²SCAN single point with band energies, 6 runs (30 atoms, 3×3×3 k-mesh): from 14 s (bands at 26 k-points) to 6.9 min (bands at 320 k-points) on 16 vCPUs, summing to 22 min.", "r²SCAN single point with band energies (30 atoms, 3×3×3 k-mesh, bands at 1 k-point): 45 s on 4 vCPUs (Intel Xeon).", "BoltzTraP2, band interpolation and Boltzmann transport (30 atoms, 10 bands, 558 irreducible k-points): 9 s on 4 vCPUs (AMD EPYC).", "Together these used 6.0 vCPU-hours."]}}